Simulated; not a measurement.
{"formula": "Sc3IrC4", "space_group": "C2/m", "property": "Seebeck coefficient against doping and temperature", "of": {"carriers": "electrons"}, "method": {"name": "Boltzmann equation at a constant relaxation time, on r²SCAN's bands with spin–orbit coupling", "program": "The DFT code and BoltzTraP2 26.3.1", "known_error": "In our tests on six undoped semimetals at 300 K, it had the wrong sign in four, and missed the measured coefficients by 9 to 177 μV/K. In later tests with the DFT code on ScAs and WSi₂, whose bands overlap by over 1 eV, it had the right signs, and missed their small coefficients by up to 7 μV/K. Our only test on a doped crystal whose bands overlap by over 0.1 eV in r²SCAN was Cu₃SbSe₄, which is really a semiconductor, and there it missed measured coefficients by up to 340 μV/K."}, "notes": ["BoltzTraP2 interpolated the bands from 599 k-points that symmetry leaves distinct, and misses further points near the edges by about 9 meV.", "Each mass is that of one parabolic band with as many electrons and the same conductivity or Seebeck coefficient. Those are of the electrons alone, and count the undoped crystal's own among them.", "The values without an axis are for grains of all orientations side by side. In so low a symmetry the axes are the conductivity's principal ones, which are found anew at each doping and temperature.", "While one sign of carrier conducts, the coefficient depends on how the relaxation time changes with energy, and not on its length. The second set of values has scattering in proportion to the density of states, which in doped crystals missed measurements by more, nearly always falling short, and sometimes had the wrong sign. Among undoped semimetals it had the measured sign in CoSi, NbP, NbAs, TaAs and ScAs, but on r²SCAN's bands not in Fe₂VAl.", "Doping only moves the Fermi level in the static crystal's bands, which is crude at 10²¹ per cm³. Phonon drag and polarons are left out, and whether the crystal can be so doped or so heated isn't calculated."], "caution": "Some of these results are doubtful; see the notes after them.", "values": {"net_doping_per_cm3": [1e+18, 1e+19, 1e+20, 1e+21], "seebeck_coefficient_microvolt_per_K": {"300 K": [26, 25, 23, -21], "600 K": [20, 20, 17, -16], "900 K": [18, 18, 16, -7]}, "seebeck_coefficient_with_scattering_by_density_of_states_microvolt_per_K": {"300 K": [15, 15, 10, -24], "600 K": [13, 12, 10, -14], "900 K": [13, 13, 11, 0]}, "seebeck_coefficient_by_axis_microvolt_per_K": {"best conducting": {"300 K": [19, 19, 17, -13], "600 K": [22, 22, 19, -7], "900 K": [27, 27, 25, 7]}, "second": {"300 K": [36, 36, 35, -37], "600 K": [10, 10, 6, -39], "900 K": [-9, -9, -12, -40]}, "third": {"300 K": [37, 36, 33, -29], "600 K": [35, 35, 31, -8], "900 K": [35, 35, 33, 10]}}, "conductivity_over_relaxation_time_1e18_per_ohm_m_s": {"300 K": [62, 62, 61, 59], "600 K": [72, 72, 71, 71], "900 K": [82, 82, 82, 81]}, "conductivity_over_relaxation_time_by_axis_1e18_per_ohm_m_s": {"best conducting": {"300 K": [120, 120, 110, 110], "600 K": [130, 130, 130, 130], "900 K": [140, 140, 140, 140]}, "second": {"300 K": [49, 49, 47, 45], "600 K": [58, 58, 58, 61], "900 K": [69, 69, 69, 74]}, "third": {"300 K": [23, 23, 22, 22], "600 K": [29, 29, 28, 27], "900 K": [33, 33, 33, 31]}}, "undoped_seebeck_coefficient_microvolt_per_K": {"300 K": 26, "600 K": 20, "900 K": 18}, "undoped_seebeck_coefficient_with_scattering_by_density_of_states_microvolt_per_K": {"300 K": 15, "600 K": 13, "900 K": 13}, "undoped_seebeck_coefficient_by_axis_microvolt_per_K": {"best conducting": {"300 K": 19, "600 K": 22, "900 K": 27}, "second": {"300 K": 36, "600 K": 10, "900 K": -9}, "third": {"300 K": 37, "600 K": 35, "900 K": 35}}, "undoped_conductivity_over_relaxation_time_1e18_per_ohm_m_s": {"300 K": 62, "600 K": 72, "900 K": 82}, "undoped_conductivity_over_relaxation_time_by_axis_1e18_per_ohm_m_s": {"best conducting": {"300 K": 120, "600 K": 130, "900 K": 140}, "second": {"300 K": 49, "600 K": 58, "900 K": 69}, "third": {"300 K": 23, "600 K": 29, "900 K": 33}}, "undoped_carriers_of_each_sign_per_cm3": {"300 K": 4.8e+20, "600 K": 6.7e+20, "900 K": 9.2e+20}, "fermi_level_above_the_conduction_band_bottom_eV": {"300 K": [0.12, 0.12, 0.13, 0.19], "600 K": [0.13, 0.13, 0.13, 0.19], "900 K": [0.13, 0.13, 0.13, 0.19]}, "conductivity_mass_in_electron_masses": {"300 K": [0.54, 0.54, 0.55, 0.62], "600 K": [0.61, 0.61, 0.62, 0.68], "900 K": [0.72, 0.72, 0.73, 0.79]}, "seebeck_mass_in_electron_masses": {"300 K": [2.0, 2.0, 2.0, 2.2], "600 K": [2.0, 2.0, 2.0, 1.9], "900 K": [1.8, 1.8, 1.8, 1.7]}, "highest_power_factor_over_relaxation_time_1e10_W_per_m_K2_s": {"300 K": 2.6, "600 K": 1.9, "900 K": 0.38}, "doping_at_that_power_factor_per_cm3": {"300 K": 1e+21, "600 K": 1e+21, "900 K": 1e+21}, "seebeck_coefficient_at_that_power_factor_microvolt_per_K": {"300 K": -21, "600 K": -16, "900 K": -7}, "overlap_of_these_bands_eV": 0.27}, "structure": {"cell": {"a": 5.606, "b": 12.228, "c": 5.605, "beta": 104.78}, "sites": [["Sc", "4g", 0, 0.1896, 0], ["Sc", "4h", 0, 0.3087, 0.5], ["Sc", "4i", 0.238, 0, 0.7629], ["Ir", "4i", 0.271, 0, 0.2713], ["C", "8j", 0.081, 0.3713, 0.9186], ["C", "8j", 0.0816, 0.1277, 0.4188]], "relaxed_in": "r²SCAN", "starting_structure": "a measured one from the Crystallography Open Database"}, "ground_state": {"method": "r²SCAN", "program": "dft", "energy_above_hull_meV_per_atom": 0, "magnetic_order": "none"}, "notes_on_the_results": {"notes": ["The undoped crystal's own electrons and holes change the coefficient by 10 μV/K or more up to 10²¹ per cm³ at 300 K, up to 10²¹ at 600 K and up to 10²¹ at 900 K, and the second set's often at heavier doping and lower temperature too. Those values, of which some even have their sign reversed, hang on the overlap, and on giving electrons and holes the same relaxation time. r²SCAN can close a real gap.", "The bands have an overlap of 0.27 eV, against an overlap of 0.31 eV without spin–orbit coupling. A narrow gap or an overlap can change much with the method, and these results with it.", "Within 0.3 eV of their bottom, the conduction bands have minima at a point near k = (0.08, 1, −0.1) (2 valleys), at a point near k = (0.01, 0.99, −0.26) (2 valleys, 0.02 eV higher), at the zone-boundary point k = (0, 1, 0) (one valley, 0.16 eV higher) and at a point near k = (0.33, 0.11, 0.03) (2 valleys, 0.20 eV higher). Here k is in the reciprocal axes of the conventional cell. Valleys with a barrier of under 15 meV between them count as one.", "If the real crystal has a gap, even HSE06 may leave it too narrow or closed, since the structure was relaxed without one, which can move the bonds that set it.", "The undoped values hang on the overlap, and the coefficient above all on the assumption that electrons and holes have the same relaxation time.", "The highest power factor is sought among the dopings of 10¹⁷ to 10²¹ per cm³ that give the coefficient the carriers' own sign, and leave the Fermi level within 0.5 eV of the overlap. At 300, 600 and 900 K it is still rising at one of those limits. At 300, 600 and 900 K its coefficient is under 100 μV/K in size, so the carriers' own conduction of heat would leave a poor thermoelectric."]}, "run_times": {"this_property": ["r²SCAN+SOC single point with band energies, 4 runs (16 atoms, 288 k-points): from 44 s (bands at 77 k-points) to 75 s (bands at 265 k-points) on 16 vCPUs (AMD EPYC), summing to 3.9 min.", "BoltzTraP2, band interpolation and Boltzmann transport (16 atoms, 10 bands, 599 irreducible k-points): 7 s on 4 vCPUs (AMD EPYC).", "BoltzTraP2, band interpolation and search for valleys (16 atoms, 10 bands, 599 irreducible k-points): 5 s on 4 vCPUs (AMD EPYC).", "Together these used 63 vCPU-minutes."]}}